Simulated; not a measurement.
{"formula": "Sc2Pd9Au", "space_group": "P4/mmm", "property": "Mössbauer parameters", "of": {"nucleus": "197Au"}, "method": {"name": "r²SCAN", "program": "dft", "known_error": "Those of linear gold(I) were 11 to 38% too small, and those of square-planar gold(III) up to 1.9 mm/s off, most of all where the measured one is near zero."}, "notes": ["Spin–orbit coupling is left out, which can move the gradients at and beside Au. In our tests it moved some heavy elements' by next to nothing, and Bi's in Bi₂Se₃ by over half."], "structure": {"cell": {"a": 3.956, "c": 12.002}, "sites": [["Sc", "2g", 0, 0, 0.3316], ["Pd", "1c", 0.5, 0.5, 0], ["Pd", "2e", 0, 0.5, 0.5], ["Pd", "2h", 0.5, 0.5, 0.3354], ["Pd", "4i", 0, 0.5, 0.1693], ["Au", "1a", 0, 0, 0]], "relaxed_in": "r²SCAN", "starting_structure": "a calculated one from the Alexandria database"}, "values": {"sites": {"Au": {"isomer_shift_mm_per_s": null, "quadrupole_splitting_mm_per_s": 0.17, "Vzz_1e21_V_per_m2": 1.59, "asymmetry": 0, "Vzz_axis": "along c"}}}, "ground_state": {"method": "r²SCAN", "program": "dft", "energy_above_hull_meV_per_atom": 18, "magnetic_order": "none"}, "notes_on_the_results": {"notes": ["The parameters are for atoms at rest. Velocities are for the γ ray of 77.3 keV. The splitting has the sign of eQVzz, for the ground level's tabulated quadrupole moment Q of +547 mb (Stone, IAEA, INDC(NDS)-0833, 2021).", "At Au the isomer shift comes out as +1.56 mm/s.", "At Au, a coarser mesh of k-points changes the quadrupole splitting by 0.02 mm/s.", "By Löwdin's projections in the DFT code, Au's d orbitals hold 9.71 electrons, and dxy + dx²−y² − (dxz + dyz)/2 − dz² is −0.01, with z along the axis of Vzz. These counts move charge from anions to cations, so they compare only between sites with like neighbours, and to about 0.03 electron. A positive imbalance makes Vzz more positive, but uneven p orbitals, which aren't counted, often outweigh it.", "The isomer shift is against a source in Pt, from the density at the nucleus by a straight line that is fitted to the measured shifts of 12 sites. It misses those by nearly a fifth of their range, so the shift isn't given as a value."]}, "run_times": {"this_property": ["r²SCAN single point with electric field gradients (12 atoms, 1,014 k-points): 1.8 min on 4 vCPUs (Intel Xeon).", "r²SCAN single point with electric field gradients on a coarser k-mesh as a check (12 atoms, 486 k-points): 46 s on 4 vCPUs (Intel Xeon).", "r²SCAN single point (12 atoms, 486 k-points): 39 s on 4 vCPUs (AMD EPYC).", "Together these used 13 vCPU-minutes."]}}